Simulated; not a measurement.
{"formula": "C15H13BrN2O", "space_group": "P2_1", "property": "effective masses", "method": {"name": "r²SCAN+rVV10 without spin–orbit coupling or phonons, as the bare bands' conductivity masses, averaged over each edge's carriers at 300 K", "program": "The DFT code and BoltzTraP2 26.3.1"}, "notes": ["A carrier's mass is the harmonic mean over directions.", "The distance to the next band is the least at one k-point, among the states within 0.1 eV of the edge.", "A density-of-states mass gives the effective density of states at 300 K, and can lie under the conductivity mass where a band isn't parabolic.", "Coordinates of k are in the reciprocal axes of the conventional cell.", "The remaining notes are on the crystal's structure and ground state.", "In a crystal of molecules, the gap in r²SCAN+rVV10 was typically 35 to 45% narrower than by G₀W₀ in our tests."], "caution": "Some of these results are doubtful; see the notes after them.", "structure": {"cell": {"a": 6.516, "b": 7.793, "c": 12.976, "beta": 97.6}, "sites": [["C", "2a", 0.0282, 0.0083, 0.3088], ["C", "2a", 0.0513, 0.4632, 0.3013], ["C", "2a", 0.0908, 0.3185, 0.8722], ["C", "2a", 0.1165, 0.8613, 0.1574], ["C", "2a", 0.1084, 0.5637, 0.3887], ["C", "2a", 0.1257, 0.3301, 0.1374], ["C", "2a", 0.1509, 0.2204, 0.9729], ["C", "2a", 0.1757, 0.9557, 0.2473], ["C", "2a", 0.1787, 0.4661, 0.72], ["C", "2a", 0.1904, 0.4329, 0.23], ["C", "2a", 0.238, 0.372, 0.8102], ["C", "2a", 0.307, 0.6315, 0.4045], ["C", "2a", 0.3222, 0.0901, 0.9613], ["C", "2a", 0.3909, 0.5, 0.249], ["C", "2a", 0.4499, 0.5998, 0.3362], ["H", "2a", -0.006, 0.2445, 0.1405], ["H", "2a", -0.0001, 0.5895, 0.4433], ["H", "2a", 0.017, 0.1439, 0.989], ["H", "2a", 0.1036, 0.9099, 0.7133], ["H", "2a", 0.0749, 0.0827, 0.3786], ["H", "2a", 0.2314, 0.8192, 0.1095], ["H", "2a", 0.2939, 0.5066, 0.6719], ["H", "2a", 0.3373, 0.9885, 0.2696], ["H", "2a", 0.3997, 0.3392, 0.8321], ["H", "2a", 0.3727, 0.5444, 0.0111], ["H", "2a", 0.3954, 0.1531, 0.6491], ["H", "2a", 0.449, 0.7444, 0.9617], ["H", "2a", 0.5008, 0.4719, 0.1954], ["O", "2a", 0.2775, 0.9527, 0.9159], ["N", "2a", 0.2188, 0.3387, 0.0569], ["N", "2a", 0.4847, 0.6318, -0.0002], ["Br", "2a", 0.3895, 0.7729, 0.5216]], "relaxed_in": "r²SCAN+rVV10", "starting_structure": "a measured one from the Crystallography Open Database"}, "values": {"electron_mass_mₑ": 7.6, "electron_masses_by_direction_mₑ": {"at 20° from the normal to the ab plane": 4.2, "along b": 7.5, "at 20° from a": 41}, "electron_density_of_states_mass_mₑ": 6.0, "effective_density_of_conduction_states_at_300_K_per_cm3": 3.7e+20, "conduction_bottom_at": "zone-boundary point k = (0.5, 0, −0.5)", "distance_to_the_next_conduction_band_eV": 0.0, "hole_mass_mₑ": 7.1, "hole_masses_by_direction_mₑ": {"at 9° from [101]": 5.0, "along b": 5.8, "at 28° from [10−1]": 21}, "hole_density_of_states_mass_mₑ": 8.8, "effective_density_of_valence_states_at_300_K_per_cm3": 6.6e+20, "valence_top_at": "near k = (0.49, 0.28, 0.02)", "distance_to_the_next_valence_band_eV": 0.0}, "ground_state": {"method": "r²SCAN+rVV10", "program": "dft", "energy_above_hull_meV_per_atom": 230, "magnetic_order": "none"}, "notes_on_the_results": {"notes": ["HSE06 puts the valence top at zone-boundary point k = (0, 0, 0.5), so the holes' masses may differ from these.", "The remaining notes are on the crystal's structure and ground state.", "Its volume ends 7% smaller than in the measured structure from which it began. The calculation leaves out thermal and zero-point expansion."], "on_the_method": {"known_error": "We have no test on crystals of molecules or on bands as narrow as its electrons' and holes', whose masses depend strongly on the functional, and whose real carriers often hop as small polarons."}}, "run_times": {"this_property": ["r²SCAN+rVV10 single point with band energies, 6 runs (64 atoms, 16 k-points): from 8 s (bands at 1 k-point) to 1.9 min (bands at 320 k-points) on 16 vCPUs (AMD EPYC), summing to 6.4 min.", "BoltzTraP2, band interpolation and Boltzmann transport (64 atoms, 6 bands, 458 irreducible k-points): 4 s on 4 vCPUs (AMD EPYC).", "Together these used 1.7 vCPU-hours."]}}